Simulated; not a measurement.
{"formula": "C3H7NS", "space_group": "P2_12_12_1", "property": "spin–orbit splittings at the band edges", "method": {"name": "r²SCAN with spin–orbit coupling", "program": "dft", "known_error": "In our tests on 11 semiconductors with no atom heavier than tellurium, r²SCAN's split-off energies were typically 5% under the measured ones (in Carrier and Wei, arXiv:cond-mat/0403409), while its gaps are usually too narrow, and its spin splittings have had only one test against measurement (Sakano et al., arXiv:1205.3005)."}, "notes": ["The bands, and so the gap, were made self-consistent with spin–orbit coupling, with no atom moved.", "Coordinates of k are in the reciprocal axes of the conventional cell.", "The remaining notes are on the crystal's structure and ground state.", "In a crystal of molecules, the gap in r²SCAN+rVV10 was typically 35 to 45% narrower than by G₀W₀ in our tests."], "structure": {"cell": {"a": 4.698, "b": 5.878, "c": 16.627}, "sites": [["C", "4a", 0.1416, 0.2269, 0.4128], ["C", "4a", 0.1586, 0.6498, 0.2049], ["C", "4a", 0.1731, 0.402, 0.0869], ["H", "4a", -0.0269, 0.653, 0.2447], ["H", "4a", 0.0605, 0.4009, 0.4169], ["H", "4a", 0.0801, 0.3779, 0.0272], ["H", "4a", 0.191, 0.1616, 0.4726], ["H", "4a", 0.1653, 0.7727, 0.8763], ["H", "4a", 0.1839, 0.4697, 0.7274], ["H", "4a", 0.2491, 0.8209, 0.2028], ["N", "4a", 0.0718, 0.5825, 0.1246], ["S", "4a", 0.0807, 0.7807, 0.6197]], "relaxed_in": "r²SCAN+rVV10", "starting_structure": "a measured one from the Crystallography Open Database"}, "values": {"r²SCAN_gap_without_the_coupling_eV": 2.9, "r²SCAN_gap_with_the_coupling_eV": 2.9, "valence_top_at": "Γ", "conduction_bottom_at": "near k = (0, 0.42, 0)", "valence_spin_splitting_meV": 0, "valence_spin_splitting_coefficient_α_eV_Å": "under 0.05", "conduction_spin_splitting_meV": 1}, "ground_state": {"method": "r²SCAN+rVV10", "program": "dft", "energy_above_hull_meV_per_atom": 141, "magnetic_order": "none"}, "notes_on_the_results": {"notes": ["Without the coupling, neither edge is a threefold level that lies clear of the other bands, so no split-off energy is given.", "Spins at the valence edge: the band's two branches lie within 1 meV of each other. Near Γ they have no splitting that is linear in k, or one with a coefficient under 0.05 eV Å. The fit gives about 0.020, which is too small to be resolved here.", "Spins at the conduction edge: the band's two branches lie 1.2 meV apart. The edge lies 0.089 Å⁻¹ from the zone-boundary point k = (0, 0.5, 0), where time reversal makes them meet, and 12 meV lower than the band there. That is more than the splitting, so the edge has been moved by something else, and no linear coefficient describes it."]}, "run_times": {"this_property": ["r²SCAN single point (48 atoms, 24 k-points): 21 s on 4 vCPUs (Intel Xeon).", "r²SCAN single point (48 atoms, 100 k-points): 34 s on 16 vCPUs (Intel Xeon).", "r²SCAN single point with band energies, 3 runs (48 atoms, 24 k-points): from 7 s (bands at 22 k-points) to 10 s (bands at 45 k-points) on 16 vCPUs (AMD EPYC), summing to 24 s.", "r²SCAN+SOC single point with band energies (48 atoms, 24 k-points, with a search for the band edges over many further k-points): 68 s on 16 vCPUs (AMD EPYC).", "Together these used 35 vCPU-minutes."]}}